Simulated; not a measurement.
{"formula": "Ca5Ag4Ge", "space_group": "P4/mmm", "property": "electric field gradients and quadrupole couplings", "method": {"name": "r²SCAN", "program": "dft", "known_error": "In our tests on 74 crystals, 83 quadrupole couplings of various elements lay typically 10% from the measured ones, and within 25% four times in five, though small ones can be far off."}, "notes": ["The gradients are for atoms at rest. Vzz is the tensor's principal value of largest size. A coupling is the size of eQVzz/h, for the isotope's tabulated quadrupole moment Q (Stone, IAEA, INDC(NDS)-0833, 2021). A site's number counts its element's sites in the structure's order."], "caution": "Some of these results are doubtful; see the notes after them.", "values": {"sites": {"Ca1": {"Vzz_1e21_V_per_m2": -0.23, "asymmetry": 0.0, "Vzz_axis": "along c", "isotope": "43Ca", "quadrupole_coupling_size_MHz": 0.225, "highest_NQR_line_MHz": 0.048}, "Ca2": {"Vzz_1e21_V_per_m2": -0.68, "asymmetry": 0.0, "Vzz_axis": "along c", "isotope": "43Ca", "quadrupole_coupling_size_MHz": 0.673, "highest_NQR_line_MHz": 0.144}, "Ca3": {"Vzz_1e21_V_per_m2": -0.31, "asymmetry": 0.0, "Vzz_axis": "along c", "isotope": "43Ca", "quadrupole_coupling_size_MHz": 0.301, "highest_NQR_line_MHz": 0.065}, "Ag1": {"Vzz_1e21_V_per_m2": 1.81, "asymmetry": 0.0}, "Ag2": {"Vzz_1e21_V_per_m2": 1.32, "asymmetry": 0.0}, "Ge": {"Vzz_1e21_V_per_m2": -6.9, "asymmetry": 0.0, "isotope": "73Ge", "quadrupole_coupling_size_MHz": 32.7, "highest_NQR_line_MHz": 5.45}}}, "structure": {"cell": {"a": 3.653, "c": 18.546}, "sites": [["Ca", "1a", 0, 0, 0], ["Ca", "2g", 0, 0, 0.2005], ["Ca", "2g", 0, 0, 0.4049], ["Ag", "2h", 0.5, 0.5, 0.0992], ["Ag", "2h", 0.5, 0.5, 0.3006], ["Ge", "1d", 0.5, 0.5, 0.5]], "relaxed_in": "r²SCAN", "starting_structure": "a calculated one from the Alexandria database"}, "ground_state": {"method": "r²SCAN", "program": "dft", "energy_above_hull_meV_per_atom": 73, "magnetic_order": "none"}, "notes_on_the_results": {"notes": ["At Ag1, Ag2 and Ge, a coarser mesh of k-points may change the gradient by up to a quarter, or by 0.04 × 10²¹ V/m² where it is small."]}, "run_times": {"this_property": ["r²SCAN single point with electric field gradients, 2 runs (10 atoms): 13 s (784 k-points) and 16 s (1,536 k-points) on 16 vCPUs (AMD EPYC)."]}}